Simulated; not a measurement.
{"formula": "BaS6", "space_group": "Pbca", "property": "vacancy", "of": {"defect": "S vacancy", "site": ["S", "8c", 0.1682, 0.2013, 0.9629], "charge": 0}, "method": {"name": "r²SCAN+rVV10 supercell, relaxed in a fixed cell", "program": "dft", "known_error": "In 25 pure metals the vacancy's energy was 0.3 eV from the measured one on average and up to 1.1 eV off, and five vacancies other than O's in compounds with a gap were 0.2 to 1.1 eV too low; no alloy or metallic compound was checked, and of magnetic compounds only two oxides, whose O vacancies were 0.3 and 0.9 eV too high."}, "notes": ["It is in a supercell of 112 atoms that repeats every 12.9 Å.", "Only the neutral defect was calculated, though in a crystal with a gap a charged one may cost less.", "An element's sites are numbered in the order in which the structure lists them.", "The remaining notes are on the crystal's structure and ground state.", "The gap in r²SCAN+rVV10 is typically 20 to 30% too narrow, by our tests."], "caution": "Some of these results are doubtful; see the notes after them.", "values": {"formation_energy_with_its_atom_put_in_its_element_eV": 0.19, "the_same_with_no_atom_moved_eV": 0.57, "element_as": "orthorhombic S₈ (space group Fddd)", "change_of_net_moment_muB": 0.0}, "structure": {"cell": {"a": 7.699, "b": 10.329, "c": 17.651}, "sites": [["Ba", "8c", 0.0083, 0.2069, 0.1287], ["S", "8c", 0.1137, 0.6067, 0.6586], ["S", "8c", 0.1552, 0.118, 0.2932], ["S", "8c", 0.1682, 0.2013, 0.9629], ["S", "8c", 0.1758, 0.0091, 0.59], ["S", "8c", 0.2139, 0.5683, 0.7634], ["S", "8c", 0.2483, 0.0146, 0.9801]], "relaxed_in": "r²SCAN+rVV10", "starting_structure": "a calculated one from the Open Quantum Materials Database"}, "ground_state": {"method": "r²SCAN+rVV10", "program": "dft", "energy_above_hull_meV_per_atom": 92, "magnetic_order": "none"}, "notes_on_the_results": {"notes": ["Of the sites that DFT relaxed, the cheapest is S3.", "Relaxing moves the nearest atom, S, by 0.53 Å inwards. The only distance that shortens by 0.4 Å or more, to under 3.6 Å, is Ba–S, from 3.77 to 3.22 Å.", "The crystal's gap in r²SCAN+rVV10 is 1.27 eV, and the vacancy leaves no level deep in it, and no free electrons or holes.", "A learned potential (PET-OMat) gave DFT its first guesses, and found no other low minimum by pushing the atoms around this vacancy. From the undistorted crystal, DFT reached the same energy. Also relaxed: S6 from its first guess, at the same energy (its largest move is S's 1.52 Å and its shortest new contact is S–S at 2.05 Å); S1 from a pushed guess, 0.09 eV higher (its largest move is S's 1.30 Å and its shortest new contact is S–S at 2.14 Å); S5, 0.09 eV higher (its largest move is S's 1.14 Å and its shortest new contact is S–S at 2.05 Å); S4, 0.28 eV higher; S1 from its first guess, 0.40 eV higher; S6 from a pushed guess, 0.62 eV higher. S2 doesn't count, since on relaxing a neighbour moves into the vacancy.", "The crystal lies above a mixture that has elemental S, so S's chemical potential in it may be above the element's, which would raise the energy by as much."]}, "run_times": {"this_property": ["The learned potential PET-OMat, relaxations of a supercell with a vacancy (111 atoms, 6 defect positions): 2.5 min on 16 vCPUs (AMD EPYC).", "r²SCAN+rVV10 relaxation in a fixed cell, 17 runs (4 k-points): from 43 s (111 atoms, 5 steps) to 4.2 min (111 atoms, 19 steps) on 16 vCPUs, summing to 29 min.", "r²SCAN+rVV10 single point, 42 runs: from 6 s (56 atoms, 8 k-points) to 4.4 min (111 atoms, 4 k-points, spin-polarised) on 16 vCPUs, summing to 49 min.", "Together these used 21 vCPU-hours.", "Its runs, timed or not, include those on the perfect crystal, but not any shared ones behind its element's energy."]}}